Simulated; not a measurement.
{"material": "amorphous SiO₂/largely crystalline HfO₂ with an oxide layer of 50% Dy and 50% Pa", "family": "dipole layers between amorphous silica and largely crystalline hafnia", "design": {"dopant": "Dy", "codopant": "Pa", "share": 50}, "added_cations_1e14_per_cm2": {"Dy": 3.63, "Pa": 3.63}, "method": "Learned potentials made this structure. NEP89 quenched the two films, and PET-MAD relaxed them, and then, with every mass set to 25 u, melted the middle of the stack at 5000 K, held it at 3200 K for 4.5 ps, cooled it to 1400 K in 9 ps and then to 100 K, and relaxed it. r²SCAN in our DFT code at 500 eV (PAW, Γ point, dipole correction) then relaxed it for up to 12 steps, towards 0.12 eV/Å. Atoms tagged 0 stayed where the potentials put them, and those tagged 2 moved as one body. The undoped stacks' and crystalline oxides' values were calculated beforehand in our DFT code, with the same PAW files. A threshold shift is the vacuum step of a blank, which is the same stack with a layer of HfO₂, less this stack's. The learned potential is poor for open 4f shells, so it melted Y in place of Dy, and only the DFT relaxation tells the two apart. There Dy is trivalent, with its 4f electrons held in the core, so their levels are left out of the gap.", "check_against_measurements": "This method missed its check: for six elements, differences between mean shifts were 0.32 V off, where 0.25 was allowed and predicting no change gives 0.44. That supports a large change's direction, and not its size. The other quantities are unchecked. Measured with Dy alone, in other stacks: about −0.25 V from a 1 nm cap, of which an unknown share reached the interface (Van Elshocht et al., Journal of Vacuum Science and Technology B 27, 209, 2009). No measured shift was compared for Pa.", "limits": "There is no silicon channel, gate metal or fixed charge, and the layer was put at the interface by hand. The potentials have no explicit long-range electrostatics. PET-MAD's energies favour large dipoles more than r²SCAN's do, so it probably exaggerates differences between layers. The slab's free faces can set its gap. The melt's height is fixed by an assumed volume for each oxide, which the added thickness mostly repeats.", "note": "This is one small glass. Its step scatters from glass to glass by 0.6 to 1.2 V, depending on the layer, so only the mean of many is a prediction. A state's shares are as our DFT code divides it among the atoms, and another division would give other shares.", "caution": "Some of these results are doubtful; see the notes after them.", "zero_of_the_shifts": "The blank only adds HfO₂ to HfO₂, which should shift nothing, yet its vacuum step lies 0.26 ± 0.05 V from that of the stack with no layer, for an unknown cause. So the zero of these shifts is unsure by about that much, and those from the blank were mostly more negative than the measured ones. This layer's mean shift is negative from the blank and positive from the stack with no layer, so the calculation doesn't show which way it moves a threshold.", "threshold_shift_of_all_cells_V": {"mean": -0.192, "standard_error": 0.068, "cells": 128, "mean_from_the_stack_with_no_layer": 0.073}, "r2SCAN": {"vacuum_step_hafnia_less_silica_eV": -0.818, "slab_gap_eV": 2.611, "highest_filled_state_shares": {"O": 0.94, "Si": 0.0, "Hf": 0.06, "Pa": 0.0, "Dy": 0.0}, "lowest_empty_state_shares": {"O": 0.1, "Si": 0.0, "Hf": 0.0, "Pa": 0.9, "Dy": 0.0}, "threshold_shift_V": -0.726, "largest_force_left_eV_per_angstrom": 0.115, "dopants": {"Dy": {"effective_coordination_number": 5.21, "oxygen_bond_angstrom": 2.274, "share_of_its_oxygens_on_Si": 0.44, "share_of_its_oxygens_on_Hf": 0.44}, "Pa": {"effective_coordination_number": 5.2, "oxygen_bond_angstrom": 2.17, "share_of_its_oxygens_on_Si": 0.37, "share_of_its_oxygens_on_Hf": 0.42}}, "Si_O_Si_bridges": 40, "oxygens_on_one_Si": 16, "O_O_bonds": 0}, "structure_from_the_learned_potentials": {"cell_angstrom": [10.5, 10.5, 30.0], "elements": "O Si Si Si O O O Si O O O O O O O Si O O Si Si O O Si O O Si O O Si O Si O Si O Si O O O Si O O O O O Si Si O O O Si O O O O Si O O Si O O O O O Si O Si O Si Si Si O O O O O Hf O Hf O O Hf Hf Hf Hf Hf O O O Hf O O O O Hf O Hf O O O O O O O O O O O O O Hf O Hf Hf O Hf Hf O O O O Hf Hf O O O Hf O O Hf O Hf Hf Hf O O O Hf O O O O Hf O O O O O Pa Pa O O O O Pa Dy Dy O O O Dy O O Dy O O O Pa O", "tags": "111010100110101011000100100011101000011111101111011010101000010100111010111121111111212121222221221212221222122122211111211122211122221122122121111111111111111111111111", "positions_angstrom": [[0.59, 7.404, 14.481], [4.888, 9.121, 12.758], [6.76, 9.882, 10.569], [6.634, 8.382, 7.69], [5.492, 5.668, 17.357], [3.826, 2.789, 9.005], [8.915, 10.041, 16.038], [9.465, 2.589, 8.457], [0.504, 2.255, 7.994], [4.828, 7.68, 13.519], [2.04, 7.271, 10.036], [0.215, 10.23, 7.951], [5.881, 10.095, 13.611], [9.564, 5.928, 6.27], [3.613, 3.224, 11.717], [0.152, 10.073, 6.316], [10.218, 5.968, 10.826], [6.034, 4.336, 11.658], [8.408, 1.641, 6.021], [4.251, 2.934, 7.465], [5.741, 6.997, 7.691], [6.979, 6.951, 15.502], [5.97, 5.375, 7.612], [7.142, 5.053, 6.549], [4.849, 6.491, 10.496], [5.689, 0.572, 6.283], [8.088, 7.968, 7.146], [10.138, 7.206, 8.58], [0.366, 2.066, 10.869], [0.011, 8.535, 10.902], [6.158, 5.493, 10.518], [8.391, 1.663, 7.655], [3.213, 6.279, 10.63], [6.766, 9.087, 9.132], [2.854, 0.858, 6.328], [1.548, 0.157, 5.656], [4.211, 0.313, 5.613], [1.051, 0.764, 10.174], [0.397, 7.226, 10.017], [10.022, 9.807, 13.156], [8.112, 9.445, 11.372], [8.764, 1.443, 14.219], [1.407, 3.216, 10.519], [4.683, 4.481, 7.166], [10.22, 0.832, 13.681], [5.54, 0.906, 14.499], [2.923, 6.03, 12.212], [9.427, 2.414, 10.102], [3.076, 2.492, 6.403], [6.499, 5.512, 16.101], [8.999, 7.35, 12.699], [6.43, 4.784, 9.048], [7.543, 6.298, 10.812], [9.149, 4.119, 8.061], [9.401, 8.816, 12.036], [2.651, 0.53, 7.939], [5.468, 9.182, 11.264], [9.586, 7.378, 7.047], [9.504, 0.503, 5.622], [8.792, 3.213, 5.622], [6.974, 1.133, 5.432], [2.982, 4.983, 9.721], [6.045, 9.573, 6.777], [3.002, 3.471, 10.241], [5.433, 1.809, 7.319], [8.686, 4.574, 6.567], [8.701, 4.753, 12.743], [8.285, 0.995, 15.762], [8.85, 5.979, 11.724], [1.196, 0.878, 8.572], [5.748, 4.702, 14.884], [10.424, 8.464, 6.15], [8.327, 2.575, 20.936], [4.215, 2.632, 16.923], [8.374, 10.452, 20.653], [6.678, 3.911, 20.494], [10.141, 1.307, 22.753], [10.068, 4.205, 20.469], [8.272, 5.073, 20.317], [6.455, 7.836, 18.708], [1.389, 6.632, 19.177], [1.226, 1.571, 19.037], [10.168, 9.326, 20.385], [4.808, 6.642, 19.002], [6.641, 5.086, 24.141], [5.042, 5.204, 20.351], [4.892, 9.038, 24.506], [4.882, 2.732, 20.94], [4.892, 7.67, 23.035], [1.389, 7.94, 20.921], [3.136, 3.835, 22.556], [6.64, 6.553, 22.747], [10.144, 3.835, 22.559], [10.14, 5.084, 24.144], [3.138, 1.306, 22.75], [9.698, 3.877, 17.167], [4.888, 3.788, 24.506], [1.393, 9.034, 24.507], [1.27, 2.698, 20.862], [10.14, 6.554, 22.751], [10.47, 5.181, 18.563], [1.393, 3.787, 24.518], [1.39, 0.977, 24.568], [8.39, 0.981, 24.567], [2.846, 3.231, 14.742], [8.387, 6.232, 24.565], [6.648, 3.833, 22.558], [4.892, 0.979, 24.56], [1.557, 10.463, 20.358], [4.891, 2.42, 23.035], [6.648, 9.083, 22.552], [2.452, 1.5, 15.894], [1.39, 7.669, 23.033], [1.389, 6.231, 24.565], [8.391, 7.671, 23.033], [8.347, 1.333, 19.193], [10.092, 0.263, 18.797], [9.92, 2.782, 19.002], [3.036, 5.302, 18.731], [1.559, 6.799, 17.078], [10.141, 10.331, 24.139], [3.146, 4.046, 20.47], [1.37, 5.249, 20.722], [3.278, 9.43, 12.768], [3.142, 6.555, 22.751], [6.643, 10.334, 24.137], [10.143, 9.083, 22.551], [8.442, 8.002, 20.856], [6.818, 9.067, 20.328], [6.988, 10.385, 18.494], [1.39, 2.422, 23.042], [8.393, 2.424, 23.04], [3.14, 10.33, 24.137], [8.396, 3.789, 24.517], [4.657, 10.472, 19.902], [3.169, 7.898, 18.964], [3.14, 5.083, 24.142], [6.644, 1.305, 22.748], [0.136, 4.736, 15.687], [4.892, 6.231, 24.568], [8.394, 9.037, 24.509], [3.142, 9.214, 20.479], [3.14, 9.082, 22.55], [2.321, 9.013, 15.614], [3.057, 2.561, 19.18], [6.645, 0.832, 15.737], [4.1, 0.689, 15.13], [4.237, 4.231, 13.511], [2.663, 7.662, 13.897], [3.223, 5.822, 14.856], [8.683, 2.034, 16.913], [5.774, 2.24, 13.585], [0.092, 8.196, 18.762], [4.774, 1.479, 18.42], [9.188, 6.118, 14.78], [7.384, 8.639, 16.849], [6.673, 2.64, 18.877], [4.961, 7.979, 20.88], [10.453, 1.816, 12.393], [7.339, 2.592, 12.069], [7.973, 4.781, 16.397], [0.842, 0.872, 14.807], [2.306, 4.736, 16.543], [2.551, 0.542, 17.703], [1.198, 2.76, 17.12], [6.774, 0.992, 10.743], [0.526, 8.565, 16.508], [9.268, 7.515, 16.537]]}, "structure_after_r2SCAN": {"cell_angstrom": [10.5, 10.5, 30.0], "elements": "O Si Si Si O O O Si O O O O O O O Si O O Si Si O O Si O O Si O O Si O Si O Si O Si O O O Si O O O O O Si Si O O O Si O O O O Si O O Si O O O O O Si O Si O Si Si Si O O O O O Hf O Hf O O Hf Hf Hf Hf Hf O O O Hf O O O O Hf O Hf O O O O O O O O O O O O O Hf O Hf Hf O Hf Hf O O O O Hf Hf O O O Hf O O Hf O Hf Hf Hf O O O Hf O O O O Hf O O O O O Pa Pa O O O O Pa Dy Dy O O O Dy O O Dy O O O Pa O", "tags": "111010100110101011000100100011101000011111101111011010101000010100111010111121111111212121222221221212221222122122211111211122211122221122122121111111111111111111111111", "positions_angstrom": [[0.603, 7.525, 14.443], [4.866, 9.176, 12.642], [6.745, 9.936, 10.528], [6.634, 8.382, 7.69], [5.603, 5.671, 17.251], [3.826, 2.789, 9.005], [8.918, 10.048, 15.887], [9.465, 2.589, 8.457], [0.504, 2.255, 7.994], [4.865, 7.73, 13.389], [2.062, 7.307, 10.005], [0.215, 10.23, 7.951], [5.917, 10.127, 13.459], [9.564, 5.928, 6.27], [3.626, 3.235, 11.673], [0.152, 10.073, 6.316], [10.282, 5.985, 10.811], [6.033, 4.416, 11.648], [8.408, 1.641, 6.021], [4.251, 2.934, 7.465], [5.741, 6.997, 7.691], [7.037, 6.908, 15.34], [5.97, 5.375, 7.612], [7.142, 5.053, 6.549], [4.889, 6.564, 10.444], [5.689, 0.572, 6.283], [8.088, 7.968, 7.146], [10.138, 7.206, 8.58], [0.409, 2.118, 10.849], [-0.022, 8.572, 10.833], [6.179, 5.549, 10.49], [8.391, 1.663, 7.655], [3.255, 6.328, 10.585], [6.766, 9.087, 9.132], [2.854, 0.858, 6.328], [1.548, 0.157, 5.656], [4.211, 0.313, 5.613], [1.08, 0.8, 10.175], [0.42, 7.256, 9.993], [9.997, 9.876, 13.04], [8.013, 9.372, 11.386], [8.793, 1.497, 14.105], [1.414, 3.286, 10.455], [4.683, 4.481, 7.166], [10.262, 0.868, 13.612], [5.57, 0.93, 14.348], [2.988, 6.05, 12.162], [9.446, 2.432, 10.107], [3.076, 2.492, 6.403], [6.582, 5.477, 15.984], [9.042, 7.35, 12.65], [6.43, 4.784, 9.048], [7.591, 6.323, 10.74], [9.149, 4.119, 8.061], [9.372, 8.836, 11.977], [2.651, 0.53, 7.939], [5.356, 9.34, 11.128], [9.586, 7.378, 7.047], [9.504, 0.503, 5.622], [8.792, 3.213, 5.622], [6.974, 1.133, 5.432], [3.045, 5.022, 9.686], [6.045, 9.573, 6.777], [3.014, 3.509, 10.212], [5.433, 1.809, 7.319], [8.686, 4.574, 6.567], [8.718, 4.74, 12.641], [8.292, 1.006, 15.623], [8.888, 5.991, 11.661], [1.196, 0.878, 8.572], [5.831, 4.636, 14.8], [10.424, 8.464, 6.15], [8.372, 2.614, 20.744], [4.285, 2.513, 16.817], [8.389, 10.491, 20.47], [6.746, 3.968, 20.305], [10.172, 1.312, 22.553], [10.11, 4.212, 20.287], [8.333, 5.113, 20.118], [6.454, 7.91, 18.523], [1.429, 6.643, 18.998], [1.262, 1.571, 18.89], [10.165, 9.333, 20.206], [4.846, 6.674, 18.865], [6.672, 5.091, 23.941], [5.069, 5.209, 20.189], [4.924, 9.043, 24.306], [4.943, 2.705, 20.68], [4.924, 7.675, 22.835], [1.411, 7.94, 20.726], [3.168, 3.84, 22.355], [6.672, 6.558, 22.547], [10.176, 3.84, 22.358], [10.172, 5.089, 23.944], [3.17, 1.311, 22.55], [9.789, 3.853, 16.997], [4.919, 3.794, 24.306], [1.425, 9.039, 24.307], [1.292, 2.703, 20.684], [10.171, 6.559, 22.551], [10.543, 5.167, 18.378], [1.424, 3.793, 24.318], [1.421, 0.982, 24.368], [8.422, 0.986, 24.367], [2.919, 3.253, 14.663], [8.418, 6.237, 24.365], [6.679, 3.838, 22.358], [4.923, 0.984, 24.36], [1.576, 10.469, 20.193], [4.923, 2.425, 22.834], [6.68, 9.088, 22.352], [2.537, 1.497, 15.806], [1.421, 7.674, 22.832], [1.421, 6.236, 24.365], [8.423, 7.676, 22.833], [8.384, 1.362, 19.01], [10.114, 0.264, 18.614], [9.967, 2.781, 18.831], [3.081, 5.336, 18.546], [1.56, 6.844, 16.906], [10.172, 10.336, 23.938], [3.175, 4.083, 20.285], [1.424, 5.259, 20.545], [3.249, 9.435, 12.715], [3.174, 6.56, 22.551], [6.674, 10.34, 23.937], [10.174, 9.089, 22.351], [8.459, 8.041, 20.633], [6.808, 9.136, 20.145], [6.942, 10.479, 18.341], [1.421, 2.427, 22.842], [8.424, 2.429, 22.84], [3.171, 10.336, 23.937], [8.427, 3.794, 24.316], [4.734, 10.444, 19.867], [3.205, 7.913, 18.774], [3.171, 5.088, 23.942], [6.676, 1.31, 22.547], [0.218, 4.747, 15.524], [4.924, 6.236, 24.368], [8.426, 9.043, 24.308], [3.156, 9.22, 20.296], [3.171, 9.088, 22.35], [2.413, 8.996, 15.501], [3.068, 2.602, 19.011], [6.662, 0.855, 15.583], [4.105, 0.699, 14.898], [4.284, 4.249, 13.444], [2.716, 7.683, 13.856], [3.332, 5.836, 14.765], [8.718, 2.034, 16.77], [5.795, 2.281, 13.461], [0.153, 8.227, 18.572], [4.863, 1.521, 18.429], [9.257, 6.153, 14.697], [7.384, 8.617, 16.658], [6.742, 2.716, 18.689], [4.979, 7.947, 20.688], [10.579, 1.895, 12.389], [7.398, 2.669, 12.007], [8.065, 4.781, 16.272], [0.865, 0.853, 14.76], [2.328, 4.764, 16.414], [2.596, 0.52, 17.595], [1.241, 2.765, 16.968], [6.877, 1.04, 10.687], [0.543, 8.633, 16.402], [9.279, 7.56, 16.42]]}, "notes_on_the_results": {"known_limit": "Where our DFT code holds a lanthanide's 4f shell in the core, it uses pslibrary's PAW files with an added f projector. That projector was set by agreement with VASP, so a repeat in VASP isn't wholly independent. "}, "run_times": ["melt and quench of 2 cells with the learned potential PET-MAD, 64 runs (168 atoms): 2,068 to 5,717 s each on 4 vCPUs (AMD EPYC, Intel Xeon).", "r²SCAN relaxation in our DFT code, 128 runs (168 atoms): 324 to 1,745 s each on 16 vCPUs (AMD EPYC, Intel Xeon).", "HSE06 single point in our DFT code, 4 runs (168 atoms): 558 to 1,203 s each on 16 vCPUs (AMD EPYC, Intel Xeon)."]}